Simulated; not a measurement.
{"formula": "C19H14O3", "space_group": "P-1", "property": "band gap", "method": {"name": "HSE06, without phonons or spin–orbit coupling, but for the values that name the coupling", "program": "dft", "known_error": ""}, "notes": ["HSE06's band edges were sought on its k-mesh, at points where the ground state's bands lie at or near their edges, and where its own levels pointed to a narrower gap. So a place that symmetry doesn't fix is usually taken from those bands, and is only rough.", "Coordinates of k are in the reciprocal axes of the conventional cell."], "structure": {"cell": {"a": 8.217, "b": 8.481, "c": 10.768, "alpha": 87.28, "beta": 69.37, "gamma": 77.83}, "sites": [["C", "2i", 0.011, 0.2471, 0.4913], ["C", "2i", 0.0105, 0.1074, 0.6968], ["C", "2i", 0.0935, 0.127, 0.5573], ["C", "2i", 0.0965, 0.9848, 0.7593], ["C", "2i", 0.1509, 0.6554, 0.4413], ["C", "2i", 0.1578, 0.7903, 0.2357], ["C", "2i", 0.1902, 0.2693, 0.0802], ["C", "2i", 0.2363, 0.678, 0.3051], ["C", "2i", 0.2412, 0.5263, 0.5062], ["C", "2i", 0.2456, 0.4157, 0.7099], ["C", "2i", 0.2451, 0.7866, 0.0884], ["C", "2i", 0.2548, 0.8854, 0.687], ["C", "2i", 0.2576, 0.0246, 0.4868], ["C", "2i", 0.2818, 0.3349, 0.1446], ["C", "2i", 0.2825, 0.1835, 0.9604], ["C", "2i", 0.3361, 0.9047, 0.5499], ["C", "2i", 0.4417, 0.7668, 0.0325], ["C", "2i", 0.4651, 0.3151, 0.0897], ["C", "2i", 0.4655, 0.1677, 0.9032], ["H", "2i", 0.0376, 0.9684, 0.8646], ["H", "2i", 0.076, 0.2596, 0.3859], ["H", "2i", 0.0468, 0.2849, 0.1231], ["H", "2i", 0.161, 0.4353, 0.8137], ["H", "2i", 0.2092, 0.4033, 0.2369], ["H", "2i", 0.2567, 0.2929, 0.6773], ["H", "2i", 0.211, 0.1307, 0.9115], ["H", "2i", 0.3175, 0.7909, 0.7366], ["H", "2i", 0.3189, 0.0437, 0.3816], ["H", "2i", 0.3642, 0.601, 0.2543], ["H", "2i", 0.3775, 0.4377, 0.6938], ["H", "2i", 0.4604, 0.824, 0.4963], ["H", "2i", 0.4623, 0.8984, 0.1905], ["H", "2i", 0.4617, 0.6347, 0.8612], ["O", "2i", 0.1582, 0.7925, 0.0157], ["O", "2i", 0.1596, 0.5306, 0.6382], ["O", "2i", 0.3741, 0.4274, 0.4468]], "relaxed_in": "r²SCAN+rVV10", "starting_structure": "a measured one from the Crystallography Open Database"}, "values": {"band_gap_eV": 3.19, "gap_type": "indirect", "valence_top_at": "zone-boundary point k = (0.5, 0.5, 0)", "conduction_bottom_at": "zone-boundary point k = (0, 0, 0.5)", "least_direct_gap_eV": 3.32, "least_direct_gap_at": "near k = (0.22, 0.21, −0.35)", "band_gap_with_spin_orbit_eV": 3.19}, "ground_state": {"method": "r²SCAN+rVV10", "program": "dft", "energy_above_hull_meV_per_atom": 196, "band_gap_eV": 2.53, "magnetic_order": "none"}, "notes_on_the_results": {"notes": ["Spin–orbit coupling doesn't change the gap in r²SCAN on this structure, and so is taken not to change HSE06's.", "The remaining notes are on the crystal's structure and ground state.", "Its volume ends 6% smaller than in the measured structure from which it began. The calculation leaves out thermal and zero-point expansion."]}, "run_times": {"this_property": ["HSE06 single point with band energies (72 atoms, 18 k-points, bands at 7 k-points): 36 s on 32 vCPUs (Intel Xeon).", "r²SCAN single point, 2 runs (72 atoms): 6 s (18 k-points) and 26 s (72 k-points) on 16 vCPUs (AMD EPYC).", "r²SCAN single point with band energies, 3 runs (72 atoms, 18 k-points): from 9 s (bands at 15 k-points) to 37 s (bands at 52 k-points) on 16 vCPUs, summing to 65 s.", "r²SCAN+SOC single point with band energies (72 atoms, 18 k-points, with a search for the band edges over many further k-points): 28 s on 16 vCPUs (AMD EPYC).", "Together these used 53 vCPU-minutes.", "Of these, the runs added for a study of the band edges with spin–orbit coupling (methods run: r²SCAN, r²SCAN+SOC) used 33 vCPU-minutes.", "A calculation may also rest on runs that weren't added for it."]}}